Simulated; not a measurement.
{"formula": "Pr2O2Te", "space_group": "I4/mmm", "property": "point defect", "of": {"defect": "Te vacancy"}, "method": {"name": "HSE06 supercell at one k-point, with the atoms held where r²SCAN left them after a search in PBEsol, and corrected for its size", "program": "VASP 6.6.1, with our DFT code for the band gap and the permittivities, and pydefect 0.10.1 for the correction", "known_error": "Seven anion vacancies' levels were 0.5 eV from measured ones on average."}, "notes": ["Charges from +2 to 0 were calculated, in a supercell of 60 atoms whose images lie 11.6 Å apart. There, at one mean-value k-point, away from Γ, VASP relaxed six defect structures with PBEsol, and then, with r²SCAN, the best at each charge that the defect held. A relaxation stops, often at its first step in the second functional, once it is predicted to gain under 4 meV more in the first or 8 meV in the second, and that gain is counted. One that runs out of steps may have up to 50 meV left. The size correction (after Kumagai and Oba) uses a static permittivity of 14 to 23 by axis.", "The remaining notes are on the crystal's structure and ground state.", "Pr is calculated as trivalent, with its 4f electrons held in the core, so their moment and levels are left out. Its PAW file is pslibrary's, regenerated with an added f projector that was set by agreement with VASP.", "Pr's filled 4f level can really lie above the anions' bands, and narrow the gap greatly.", "The gap in r²SCAN is usually too narrow, unless a real 4f level lies inside it.", "With spin–orbit coupling a gap in r²SCAN is usually too narrow, so it needn't be nearer the real one than the gap without.", "The ground state's values with spin–orbit coupling are our DFT code's without it, plus the changes that VASP finds in r²SCAN, since our DFT code can't add it with our PAW files that hold 4f electrons in the core."], "caution": "Some of these results are doubtful; see the notes after them.", "structure": {"cell": {"a": 4.097, "c": 13.063}, "sites": [["Pr", "4e", 0, 0, 0.3406], ["O", "4d", 0, 0.5, 0.25], ["Te", "2a", 0, 0, 0]], "relaxed_in": "r²SCAN", "starting_structure": "a measured one from the Crystallography Open Database"}, "values": {"host_band_gap_eV": 2.36, "stable_charges": [2, 1, 0], "further_charges_may_be_stable": true, "transition_levels": [{"charges": "+2/+1", "above_valence_band_eV": 1.83, "below_conduction_band_eV": 0.54}, {"charges": "+1/0", "above_valence_band_eV": 2.2, "below_conduction_band_eV": 0.16}]}, "ground_state": {"method": "r²SCAN", "program": "our DFT code", "energy_above_hull_meV_per_atom": 0, "magnetic_order_without_4f_moments": "none"}, "notes_on_the_results": {"notes": ["VASP then ran HSE06 on three of the defect's structures and on the perfect cell, with the atoms held. Those are the states that were stable in r²SCAN or might become so, and the hybrid hasn't tested any other charge. The valence-band top is the perfect cell's highest level, moved by r²SCAN's step from its k-point to the true top, and the gap of 2.4 eV is HSE06's by our DFT code. These values leave out spin–orbit coupling, which narrows the ground state's gap by 0.12 eV. The 4f electrons of Pr are held in the core, so any band edge, level or trapping that they would bring is left out.", "As the Fermi level rises through the gap, the defect's charge goes from +2 to +1, then 0. (+2/+1) lies 1.83 eV above the valence-band top and 0.54 eV below the conduction-band bottom. (+1/0) lies 2.20 eV above the valence-band top and 0.16 eV below the conduction-band bottom. No negative state was found to be stable in the gap.", "Counting from the valence-band top, the study from r²SCAN's energies, in the same gap, has (+2/+1) at 1.65 eV; (+1/0) at 2.11 eV.", "At a charge of +2, its 8 nearest Pr (at first 3.57 Å away) move about 0.1 Å outwards, its 8 nearest O (at first 3.86 Å away) move by under 0.05 Å on average, and its 4 nearest Te (at first 4.10 Å away) move about 0.35 Å inwards. At a charge of +1, with one unpaired electron, its 8 nearest Pr (at first 3.57 Å away) move about 0.05 Å outwards, its 8 nearest O (at first 3.86 Å away) move by under 0.05 Å on average, and its 4 nearest Te (at first 4.10 Å away) move about 0.2 Å inwards. At a charge of 0, its 8 nearest Pr (at first 3.57 Å away) move by under 0.05 Å on average, its 8 nearest O (at first 3.86 Å away) move by under 0.05 Å on average, and its 4 nearest Te (at first 4.10 Å away) move about 0.1 Å inwards.", "No run was made at a negative charge, since the search stops where PBEsol shows no level of the defect's own for more electrons, so such a state isn't ruled out.", "The remaining notes are on the crystal's structure and ground state.", "The ground state's band edges weren't searched for again with spin–orbit coupling, so its gap with that may be too wide."]}, "run_times": {"this_property": ["Our DFT code, r²SCAN single point (5 atoms, 100 k-points): 9 s on 4 vCPUs (Intel Xeon).", "Our DFT code, HSE06 single point with band energies (5 atoms, 147 k-points, bands at 4 k-points): 44 s on 16 vCPUs (AMD EPYC).", "Our DFT code, r²SCAN single point with band energies (5 atoms, 147 k-points, bands at 4 k-points): 11 s on 4 vCPUs (Intel Xeon).", "Our DFT code, r²SCAN DFPT Γ-point phonons, permittivity and Born charges with their ground state (5 atoms, 147 k-points, 256-point k-mesh for the field's response in a reduced basis, 1,872-point k-mesh for the sum of the electric susceptibility): 3.2 min on 4 vCPUs (Intel Xeon).", "pydefect, finite-size charge corrections, 9 runs: 2 to 3 s each on 4 vCPUs, summing to 24 s.", "Its runs, timed or not, include those on the perfect crystal, and the semilocal search for the defect's structures."]}}